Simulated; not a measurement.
{"formula": "Cd4ZnSe5", "space_group": "R3m", "property": "point defect", "of": {"defect": "Se on Cd's site", "site": ["Cd", "3a", 0, 0, 0.4018]}, "method": {"name": "r²SCAN+rVV10 supercell at one k-point, searched from several starting structures in PBEsol, corrected for its size, and set against HSE06's band edges", "program": "VASP 6.6.1, with our DFT code for the band edges and the permittivity, and pydefect 0.10.1 for the correction"}, "notes": ["Charges from +4 to −2 were calculated, in a supercell of 70 atoms whose images lie 11.2 Å apart. There, at one mean-value k-point, away from Γ, VASP relaxed 31 defect structures with PBEsol, and then, with r²SCAN+rVV10, the best at each charge that the defect held. A relaxation stops, often at its first step in the second functional, once it is predicted to gain under 4 meV more in the first or 8 meV in the second, and that gain is counted. One that runs out of steps may have up to 50 meV left. The size correction (after Kumagai and Oba) uses a static permittivity of 9.7 to 10.1 by axis. Of three sites it is on the one that is lowest at a charge of +4, by 0.05 and 0.18 eV in PBEsol. Its other charges were started only there, and on another site its levels may differ. Of the four sites that Cd has, only three were calculated."], "caution": "Some of these results are doubtful; see the notes after them.", "structure": {"cell": {"a": 4.24, "c": 52.336}, "sites": [["Cd", "3a", 0, 0, 0], ["Cd", "3a", 0, 0, 0.1965], ["Cd", "3a", 0, 0, 0.4018], ["Cd", "3a", 0, 0, 0.5983], ["Zn", "3a", 0, 0, 0.7986], ["Se", "3a", 0, 0, 0.0503], ["Se", "3a", 0, 0, 0.2468], ["Se", "3a", 0, 0, 0.4523], ["Se", "3a", 0, 0, 0.6485], ["Se", "3a", 0, 0, 0.8452]], "relaxed_in": "r²SCAN+rVV10", "starting_structure": "a calculated one from the Alexandria database"}, "values": {"host_band_gap_eV": 1.57, "stable_charges": [2, 1, 0, -1, -2], "transition_levels": [{"charges": "+2/+1", "above_valence_band_eV": 0.14, "below_conduction_band_eV": 1.44}, {"charges": "+1/0", "above_valence_band_eV": 0.45, "below_conduction_band_eV": 1.12}, {"charges": "0/-1", "above_valence_band_eV": 1.3, "below_conduction_band_eV": 0.27}, {"charges": "-1/-2", "above_valence_band_eV": 1.39, "below_conduction_band_eV": 0.18}], "formation_energy_with_fermi_level_at_valence_band_top_eV": {"+2": 0.9, "+1": 1.03, "0": 1.48, "-1": 2.78, "-2": 4.17}, "formation_energy_with_fermi_level_in_mid_gap_eV": 1.48, "growth_for_these_energies": {"favours_the_defect": "most", "chemical_potentials_from_elements_at_0_K_eV": {"Se": 0.0, "Cd": -1.45}, "in_equilibrium_with": ["the phases into which the crystal would decompose, in its place", "elemental Se", "solid CdSe from the Materials Project"]}, "opposite_growth": {"chemical_potentials_from_elements_at_0_K_eV": {"Se": -1.45, "Cd": 0.0}, "in_equilibrium_with": ["the phases into which the crystal would decompose, in its place", "elemental Cd", "solid CdSe from the Materials Project"], "adds_to_formation_energy_eV": 2.91}, "unpaired_electrons": {"+2": 0, "+1": 1, "0": 0, "-1": 1, "-2": 0}, "capture_of_a_carrier": {"charge_before": 1, "captures": "electron", "zero_phonon_line_eV": 1.12, "relaxation_energy_eV": 0.57, "mean_phonon_energy_meV": 19, "huang_rhys_factor": null, "classical_barrier_to_nonradiative_capture_eV": 0.14, "emission_peak_if_radiative_eV": 0.56, "emission_width_at_300_K_eV": 0.41}}, "ground_state": {"method": "r²SCAN+rVV10", "program": "our DFT code", "energy_above_hull_meV_per_atom": 18, "magnetic_order": "none"}, "notes_on_the_results": {"notes": ["Aligned by the mean electrostatic potential, HSE06's valence-band top lies 0.27 eV below r²SCAN+rVV10's, and its conduction-band bottom 0.26 eV above r²SCAN+rVV10's, whose gap is 1.04 eV with the supercell's settings. Unless it is said below, a deep level stays put while those edges move, so its depth changes by that edge's shift.", "At a charge of +2, it has 4 Se at 2.54 to 2.66 Å, where Cd had 4 Se at 2.63 Å. At a charge of +1, with one unpaired electron and 77% of the atoms' spin on two Se, it has 4 Se at 2.54 to 3.04 Å, where Cd had 4 Se at 2.63 Å, and lies 0.5 Å off the site. At a charge of 0, it has 3 Se at 2.57 Å, where Cd had 4 Se at 2.63 Å (of which 1 Se is now 3.56 Å away), and lies 1.0 Å off the site. At a charge of −1, with one unpaired electron and 49% of the atoms' spin on one Se, it has 1 Se at 2.36 Å and 1 Zn at 2.50 Å, where Cd had 4 Se at 2.63 Å (of which 3 Se are now 3.03 to 3.57 Å away), and lies 1.6 Å off the site, and one Se atom has moved 0.8 Å away from the defect's site. At a charge of −2, it has 1 Se at 2.34 Å and 1 Zn at 2.39 Å, where Cd had 4 Se at 2.63 Å (of which 3 Se are now 3.10 to 3.73 Å away), and lies 1.8 Å off the site, and one Se atom has moved 1.0 Å away from the defect's site.", "These energies put the crystal 18 meV per atom above its competing phases of other formulas, which is within the functional's error, so it is taken as level with them, which narrows the chemical potentials' range or fixes them.", "At a charge of +1 the defect can capture an electron from the conduction-band bottom, which frees 1.12 eV. The atoms then move, by 12.3 amu^½ Å in mass-weighted distance, and give 0.57 eV to phonons, so the emission peaks at 0.56 eV. Of that relaxation, 0.08 eV is the correction for the cell's size, mostly for the ions' polarisation beyond it. The motion and its forces are only those within the cell. By the forces that set off that motion, the phonons' mean energy is 19 meV, and so the Huang–Rhys factor is 30. That makes the band 0.24 eV wide at half its height in the cold, and 0.41 eV at 300 K. The two states' parabolas cross 0.14 eV up, which is the classical barrier to capture without light. Any error in HSE06's gap passes into these energies. Stiff modes rule the phonons' mean energy, and far softer ones the atoms' motion, so that Huang–Rhys factor can't be trusted. In our tests in GaN, this method's emission peaks were 0.15 to 0.9 eV too low.", "That near the valence-band top, and at so high a charge, (+2/+1) may not lie in the gap at all, given the error of the correction for the cell's size. That near the conduction-band bottom, and at so high a charge, (−1/−2) may not lie in the gap at all, given the error of the correction for the cell's size.", "The level (+2/+1) lies inside r²SCAN's own valence band, and would leave the gap if it moved with that edge to HSE06's. The level (−1/−2) lies inside r²SCAN's own conduction band, and would leave the gap if it moved with that edge to HSE06's. The charge −1 is stable by only 0.05 eV, which is within this method's error, so it may not be stable at all. Only the nearest neighbours are listed, so longer bonds may be left out.", "The remaining notes are on the crystal's structure and ground state.", "At its size, the gap in r²SCAN+rVV10 is typically 20 to 40% too narrow, by our tests, and can be under half the real one."], "on_the_method": {"known_error": "This sort of defect wasn't checked systematically, but donors' levels deeper than 0.1 eV were 0.4 eV from measured ones on average, and anion vacancies' 0.6 eV; formation energies were 0.5 eV off for Schottky and Frenkel pairs, nearly all in halides, and a like calculation of neutral oxygen vacancies was 0.8 eV off."}}, "run_times": {"this_property": ["Our DFT code, r²SCAN single point, 2 runs (10 atoms): 15 s (49 k-points) and 31 s (169 k-points) on 4 vCPUs (AMD EPYC).", "Our DFT code, r²SCAN single point with band energies, 2 runs (10 atoms, 49 k-points): 15 s (bands at 3 k-points) and 25 s (bands at 28 k-points) on 4 vCPUs (AMD EPYC).", "Our DFT code, HSE06 single point (10 atoms, 64 k-points): 83 s on 16 vCPUs (Intel Xeon).", "Our DFT code, r²SCAN single point with band energies (10 atoms, 100 k-points, bands at 4 k-points): 15 s on 4 vCPUs (Intel Xeon 6975P-C).", "Our DFT code, r²SCAN DFPT Γ-point phonons, permittivity and Born charges with their ground state (10 atoms, 100 k-points, 200-point k-mesh for the density and further k-points of its own for the field's response): 6.9 min on 4 vCPUs (Intel Xeon Platinum 8488C).", "pydefect, finite-size charge corrections, 30 runs: 2 to 3 s each on 4 vCPUs, summing to 64 s.", "Its runs, timed or not, include those on the perfect crystal, and any on an element, but not those behind its hull of competing phases."]}}